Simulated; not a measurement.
{"formula": "La2Sn", "space_group": "I4/mmm", "property": "Bader charges", "method": {"name": "r²SCAN, with Bader's analysis of the density", "program": "our DFT code", "known_error": "In our tests on over 100 crystals, our DFT code's and VASP's mean charges of an element differed by 0.01 e in the median, and by about 0.3 e at most, in perchlorates, where our DFT code's match a calculation with all the electrons."}, "notes": ["A Bader charge is not an oxidation state: in a salt it's usually smaller, and in an alloy it also counts how the atoms share the space.", "Our own script averages the atoms' charges, and gives any maximum of the density on a bond between two like atoms of a non-metal or metalloid to those atoms.", "Electrons between the atoms, as in an electride, count as an atom's unless the density has a maximum there.", "The values leave out spin–orbit coupling.", "The remaining notes are on the crystal's structure and ground state.", "r²SCAN can give a metal moments that are too large, or that the real one lacks, and can choose the wrong order."], "caution": "The crystal's structure or ground state is in some doubt; see the notes after the results.", "values": {"mean_charges_e": {"La": 0.8, "Sn": -1.61}, "mean_basin_volumes_Å3": {"La": 28.7, "Sn": 38.5}}, "structure": {"cell": {"a": 4.313, "c": 10.318}, "sites": [["La", "4e", 0, 0, 0.3495], ["Sn", "2a", 0, 0, 0]], "relaxed_in": "r²SCAN", "starting_structure": "a calculated one from the Alexandria database"}, "ground_state": {"method": "r²SCAN", "program": "our DFT code", "energy_above_hull_meV_per_atom": 47, "magnetic_order": "antiferromagnetic"}, "notes_on_the_results": {"notes": ["The remaining notes are on the crystal's structure and ground state.", "Another structure of this formula, one from Alexandria in space group Pnma, lies 46 meV per atom below the crystal.", "In its magnetic order, a distortion strains the crystal by up to 0.4%, which is averaged out in the structure that is given."]}, "run_times": {"this_property": ["Our DFT code, r²SCAN single point with Bader charges, 2 runs (6 atoms, 1,152 k-points, spin-polarised): 68 s to 2.7 min each on 16 vCPUs."]}}